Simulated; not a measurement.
{"material": "amorphous Al₇₉Nb₂₁ oxide", "nominal_atomic_percent": {"Al": 29.15, "Nb": 7.75, "O": 63.1}, "how_its_cells_were_made": "The learned potential PET-MAD-S 1.6 cooled 6 melts of about 103 atoms (starting temperature 2800 to 3400 K) at 61 to 74 K/ps, with its pressure corrected to DFT's, to 45% of their starting temperature, and then to 300 K in a few ps. VASP, in r²SCAN+rVV10 without spin, then relaxed each glass's atoms and volume at 0 K. Springs kept the hot anions from pairing. So fast a quench leaves more disorder than a real glass has, and the composition may really crystallise or unmix.", "cell": "Number 4 of 6. One cell's values scatter about the glass's.", "atoms_in_the_cell": {"Al": 30, "Nb": 8, "O": 65}, "structure": {"method": "A learned potential's quench, last relaxed in r²SCAN+rVV10 by our DFT code.", "cubic_cell_side_angstrom": 10.456, "positions_angstrom": {"Al": [[4.78, 6.19, 7.71], [3.06, 6.25, 0.33], [4.67, 9.6, 4.89], [9.84, 4.6, 1.61], [5.2, 7.8, 9.92], [9.97, 0.71, 10.19], [8.81, 9.81, 4.4], [3.91, 3.0, 6.75], [0.54, 5.91, 9.75], [3.73, 1.7, 4.15], [8.54, 7.25, 2.53], [6.5, 1.5, 6.1], [7.44, 6.03, 7.54], [3.8, 9.48, 2.1], [1.39, 8.85, 0.74], [5.87, 4.88, 4.93], [4.8, 3.82, 1.85], [3.31, 5.62, 5.13], [6.93, 5.32, 0.27], [7.5, 0.74, 9.17], [9.38, 1.03, 6.92], [8.99, 8.45, 10.06], [2.45, 5.05, 8.15], [1.33, 10.26, 3.58], [7.54, 3.87, 2.91], [9.0, 3.9, 8.64], [10.31, 2.2, 3.58], [8.93, 3.62, 5.85], [10.2, 7.02, 7.4], [1.14, 2.57, 6.39]], "Nb": [[1.99, 2.61, 1.3], [5.18, 6.83, 2.62], [3.87, 0.54, 9.68], [6.89, 0.69, 1.81], [7.19, 8.94, 7.21], [0.62, 7.3, 4.06], [1.85, 9.75, 6.83], [5.73, 3.07, 8.94]], "O": [[7.62, 4.22, 4.67], [3.95, 6.73, 9.28], [6.11, 6.79, 0.61], [9.85, 4.54, 10.17], [8.73, 4.88, 7.1], [6.73, 0.42, 7.5], [5.87, 4.67, 3.02], [3.53, 9.31, 6.21], [2.8, 1.9, 5.62], [9.22, 3.15, 2.61], [5.9, 1.32, 9.95], [4.75, 6.32, 4.43], [2.11, 6.18, 4.01], [8.4, 8.19, 1.15], [2.46, 0.11, 8.52], [1.48, 7.16, 0.29], [9.98, 2.84, 7.41], [8.21, 1.92, 5.82], [2.71, 10.11, 0.73], [7.67, 9.3, 9.17], [3.7, 2.73, 2.71], [7.66, 2.64, 8.87], [10.07, 0.47, 3.91], [0.05, 6.7, 5.64], [8.42, 7.45, 7.04], [8.31, 0.8, 0.49], [0.69, 1.86, 0.21], [8.7, 9.88, 6.17], [9.24, 8.25, 3.82], [5.74, 3.95, 0.3], [2.26, 3.57, 7.26], [5.21, 10.44, 1.56], [1.32, 8.84, 2.5], [0.65, 0.81, 6.48], [6.56, 2.43, 2.34], [3.92, 5.4, 1.65], [10.02, 6.18, 2.62], [4.44, 4.43, 8.28], [9.26, 0.68, 8.62], [0.82, 8.47, 7.55], [6.08, 5.67, 6.51], [3.23, 6.12, 6.82], [4.67, 8.59, 3.41], [3.52, 2.33, 0.21], [1.13, 4.14, 1.8], [4.21, 4.05, 5.25], [7.49, 10.39, 3.35], [9.64, 7.07, 9.22], [7.31, 5.07, 9.05], [2.17, 4.93, 9.92], [6.1, 8.91, 5.76], [10.44, 9.51, 10.4], [0.08, 3.19, 5.01], [5.26, 0.94, 4.91], [4.26, 1.88, 8.22], [1.36, 1.58, 2.84], [6.11, 7.4, 8.24], [8.04, 5.01, 1.58], [5.84, 2.93, 6.83], [0.82, 5.74, 8.0], [4.83, 9.45, 9.46], [3.2, 0.05, 3.6], [4.0, 7.87, 1.17], [1.21, 9.07, 4.95], [6.92, 7.04, 3.14]]}}, "density": {"method": "The volume that VASP's r²SCAN+rVV10 gave after the learned potential's quench.", "known_error": "It was 4% from the measured density (root mean square) in 45 oxide glasses and dense films.", "g_per_cm3": 3.77}, "thermal_conductivity": {"method": "Calculated by the harmonic theory of Allen and Feldman, in r²SCAN+rVV10 without spin, by our plane-wave PAW DFT code. That relaxed the cell's atoms again at its volume, to 0.003 eV/Å, and found its force constants by perturbation theory, at 500 eV and Γ. They were interpolated to 4×4×4 wavevectors, with the long-ranged forces of the Born charges. A mode's diffusivity sums its couplings to the others by the heat flux, and we gave that sum's delta function a Gaussian's standard deviation of 1.4 meV, which is four spacings of the lower half of the modes. The modes have Bose–Einstein statistics, and the structure is frozen at every temperature. Anharmonicity, the long free paths of sound waves, any electrons' heat and a film's interfaces are left out.", "known_error": "It usually reads low, and it failed its check on films. For about 55 bulk oxide glasses at room temperature, it gave a median 0.8 of the measured value, and 0.65 to 1.1 for eight in ten. About a quarter of those were measured as diffusivities, which we multiplied by our own heat capacities. For 19 oxide and nitride films the median was 0.8 too, but that range was 0.5 to 1.6, and it predicted the changes between one laboratory's films no better than assuming none. In–Zn and In–Ga–Zn oxides read 0.45 to 0.75, and no oxide of Hf or Zr could be checked. Other temperatures are nearly unchecked, and the cold values can be much lower still, as Si₃N₄'s was at 100 K.", "at_300_k_w_per_m_k": 1.28, "along_x_y_and_z_at_300_k_w_per_m_k": [1.42, 1.18, 1.23], "by_temperature_w_per_m_k": {"100 K": 0.497, "150 K": 0.777, "200 K": 0.994, "250 K": 1.16, "300 K": 1.28, "400 K": 1.43, "500 K": 1.52, "600 K": 1.58}}, "dielectric_response": {"method": "Perturbation theory in r²SCAN+rVV10 by our DFT code, on a shifted 2×2×2 mesh, with the ions' part from the harmonic modes at Γ. One soft mode can dominate that part in a cell.", "known_error": "These weren't themselves checked against measurements. In 356 oxide cells both constants were a median 2% above those of a method in VASP, whose static constant erred by about 25% against measured oxides. That one was 1.6 to 1.8 times too high for five of nine films with much La or Zr, and only 0.4 to 0.6 of the four highest measured constants, those of Nb₂O₅, SrTa₂O₆, LaLuO₃ and a bismuth borate.", "electronic_dielectric_constant": 3.42, "static_dielectric_constant": 11.8, "mean_born_charges_e": {"Al": 2.98, "Nb": 5.31, "O": -2.03}}, "run_times": ["r²SCAN+rVV10 relaxation, perturbation theory with a field and Allen–Feldman sums in our DFT code (103 atoms): 430 s on 16 vCPUs (AMD EPYC)."]}